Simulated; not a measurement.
{"formula": "CsMgPO4·6H2O", "space_group": "P6_3mc", "property": "lattice thermal conductivity", "of": {"temperature_K": 600}, "method": {"name": "the phonons' Boltzmann equation by relaxation times, with three-phonon and isotope scattering, and wave-like tunnelling between branches, on forces from r²SCAN+rVV10", "program": "The DFT code and phono3py 4.13, with our own scripts for the force constants", "known_error": "In our tests near 300 K, some in PBEsol, crystals that were too anharmonic for this method or had imaginary modes came out at 0.3 to 4 times the measured value."}, "notes": ["Hydrogen's zero-point motion is large, and its effect on the force constants is left out. An element's sites are numbered in the order in which the structure lists them.", "The remaining notes are on the crystal's structure and ground state.", "The gap in r²SCAN+rVV10 is typically 20 to 30% too narrow, by our tests."], "caution": "Some of these results are doubtful; see the notes after them.", "values": {"conductivity_W_per_m_K": null}, "structure": {"cell": {"a": 6.8, "c": 12.026}, "sites": [["Cs", "2b", "1/3", "2/3", -0.0049], ["Mg", "2b", "1/3", "2/3", 0.3807], ["H", "6c", 0.116, 0.884, 0.4264], ["H", "6c", 0.1626, 0.8374, 0.5516], ["H", "12d", 0.0195, 0.393, 0.7439], ["P", "2a", 0, 0, 0.2219], ["O", "2a", 0, 0, 0.3503], ["O", "6c", 0.124, 0.876, 0.6805], ["O", "6c", 0.186, 0.814, 0.4722], ["O", "6c", 0.4801, 0.5199, 0.2838]], "relaxed_in": "r²SCAN+rVV10", "starting_structure": "a measured one from the Crystallography Open Database"}, "ground_state": {"method": "r²SCAN+rVV10", "program": "dft", "energy_above_hull_meV_per_atom": 0, "magnetic_order": "none"}, "notes_on_the_results": {"notes": ["The conductivity isn't settled, since the fitted force constants give imaginary phonons, among them one of 7i cm⁻¹ at Γ, moving the atoms mostly perpendicular to c, with 97% of its kinetic energy on O (61% on O3 and 25% on O2), which may be the fit's error or a real instability.", "With the imaginary modes simply left out, phono3py gives 1.4 W/(m K) at 600 K, as a mean over directions, with principal values from 1.4 to 1.5. That is by relaxation times and tunnelling, and without four-phonon scattering. It may be far off, and counts as no value. In our test in DFT, five real crystals with modes of up to 110i cm⁻¹ came out at 0.3 to 1.9 times their measured conductivities.", "Its harmonic spectrum, by frozen waves, leaves it unsettled whether any mode is imaginary. The lowest came out at 19i cm⁻¹ at Γ."]}, "run_times": {"this_property": ["Drawing of randomly displaced supercells: 4 s on 4 vCPUs (AMD EPYC).", "r²SCAN+rVV10 single point, 32 runs: from 8 s (150 atoms, 2 k-points) to 28 s (250 atoms, 4 k-points) on 16 vCPUs (AMD EPYC), summing to 8.0 min.", "r²SCAN DFPT permittivity and Born charges with their ground state (50 atoms, 32 k-points, further k-points of its own for the field's response): 28 s on 16 vCPUs (AMD EPYC).", "phono3py, harmonic phonons, after a fit of force constants to given forces (50 atoms, 75 q-points): 1.9 min on 16 vCPUs (AMD EPYC).", "phono3py, phonon Boltzmann transport by relaxation times with three-phonon scattering, after a fit of force constants to given forces (50 atoms, 75 q-points): 3.0 min on 16 vCPUs (AMD EPYC).", "Together these used 3.6 vCPU-hours."]}}